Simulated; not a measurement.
{"formula": "MgMn2O(PO4)2", "space_group": "Pnma", "property": "relaxed structure and formation energy", "method": {"name": "r²SCAN+U (U = 1.7 eV on Mn)", "program": "dft", "known_error": "On oxides and halides with a U in our tests, it missed measured formation enthalpies by 0.03 eV per atom and volumes by 1% on average. Its competing phases and elements may have used any of our builds. Put on one zero, their energies agreed within 0.13 meV per atom in nine of ten, but about one magnetic run in fifty ended in another state."}, "notes": ["A learned potential took the relaxation's first steps, and DFT finished it. No distortion of lower symmetry was looked for, except any that an order of spins or orbitals brings, so the crystal may be unstable against one.", "The hull is built from a list of measured and predicted phases of these elements, in the same method. Most of those were relaxed by a learned potential and then loosely by DFT, which in a few left the potential's cell as it was.", "The energies of the metals with a U, and of O₂, F₂ and Cl₂, each have a shift that is fitted to measured formation enthalpies.", "A label such as Mn1 counts that element's sites, in the structure's order.", "The formation energy is relative to hcp Mg, Mn's fitted energy, black P (measured enthalpies usually start from red P or else from white P, which lies higher) and O₂'s fitted energy.", "In our tests on oxides, the gap in r²SCAN with a U missed measured ones by 0.5 eV on average, and was about as often too wide as too narrow.", "r²SCAN+U can choose the wrong magnetic order, or give one to a crystal that really has none."], "caution": "Some of these results are doubtful; see the notes after them.", "structure": {"cell": {"a": 14.216, "b": 6.166, "c": 7.303}, "sites": [["Mg", "4c", 0.2248, 0.25, 0.1404], ["Mn", "4a", 0, 0, 0], ["Mn", "4c", 0.1173, 0.25, 0.6446], ["P", "4c", 0.3033, 0.25, 0.5854], ["P", "4c", 0.4277, 0.25, 0.1186], ["O", "4c", 0.0452, 0.25, 0.8795], ["O", "4c", 0.2362, 0.25, 0.756], ["O", "4c", 0.2408, 0.25, 0.4149], ["O", "4c", 0.4764, 0.25, 0.3058], ["O", "4c", 0.4992, 0.25, 0.9669], ["O", "8d", 0.1419, 0.5596, 0.6045], ["O", "8d", 0.1391, 0.5377, 0.0975]], "relaxed_in": "r²SCAN+U (U = 1.7 eV on Mn)", "before_relaxation": {"source": "a calculated one from the Alexandria database", "space_group": "Pnma", "cell": {"a": 14.377, "b": 6.227, "c": 7.518}, "sites": [["Mg", "4c", 0.2258, 0.25, 0.1493], ["Mn", "4a", 0, 0, 0], ["Mn", "4c", 0.1163, 0.25, 0.6439], ["P", "4c", 0.3019, 0.25, 0.5816], ["P", "4c", 0.4298, 0.25, 0.124], ["O", "4c", 0.0427, 0.25, 0.8762], ["O", "4c", 0.2368, 0.25, 0.7507], ["O", "4c", 0.2376, 0.25, 0.4169], ["O", "4c", 0.4798, 0.25, 0.3064], ["O", "4c", 0.4991, 0.25, 0.9726], ["O", "8d", 0.1405, 0.561, 0.612], ["O", "8d", 0.1409, 0.5372, 0.0919]]}}, "values": {"formation_energy_eV_per_atom": -2.443, "energy_above_hull_meV_per_atom": 47, "band_gap_eV": 0.95, "gap_is_direct": false, "least_direct_gap_eV": 1.27, "density_g_per_cm3": 3.53, "volume_Å3_per_atom": 11.43, "magnetic_order": "ferromagnetic", "kind_of_order_is_decided_in_this_method": false, "net_moment_μB_per_formula_unit": 8.0, "dimensions_of_bonding": 3, "is_polar": false, "nearest_neighbours_Å": {"P–O": 1.5, "Mn–O": 1.87, "Mg–O": 2.02}, "neighbours": {"Mg": "6 O (5 at 2.02 to 2.24 and 1 at 2.81 Å) [MgO₆ octahedron, uneven bonds, angles 63 to 109°; 3 more O at 3.19 to 3.24 Å]", "Mn1": "6 O (2 at 1.89, 2 at 2.11 and 2 at 2.12 Å, the nearest two 180° apart) [MnO₆ octahedron, uneven bonds, angles 77 to 103°]", "Mn2": "6 O (5 at 1.87 to 2.00 and 1 at 2.43 Å) [MnO₆ octahedron, uneven bonds, angles 69 to 110°]", "P1 and P2": "4 O at 1.50 to 1.57 Å", "O1": "3 Mn (2 at 1.89 and 1 at 2.00 Å)", "O2": "1 P at 1.57 Å, 1 Mn at 1.88 Å (P–O–Mn 102°) and 1 Mg at 2.81 Å", "O3": "1 P at 1.53 Å, 1 Mg at 2.02 Å and 1 Mn at 2.43 Å", "O4": "1 P at 1.53 Å and 2 Mn at 2.12 Å", "O5": "1 P at 1.50 Å and 1 Mn at 1.87 Å (P–O–Mn 158°)", "O6 and O7": "1 P at 1.54 to 1.55 Å, 1 Mn at 1.96 to 2.11 Å and 1 Mg at 2.17 to 2.24 Å"}, "shortest_distances_of_other_pairs_Å": {"Mn–P": 2.68, "Mg–P": 2.89, "Mn–Mn": 3.08, "Mg–Mn": 3.69}, "lowest_mixture_of_other_formulas": [{"formula": "Mg2P2O7", "space_group": "P2_1/c", "share_of_atoms": 0.393, "formation_energy_eV_per_atom": -2.866, "structure_is_from": "the Materials Project"}, {"formula": "MnPO4", "space_group": "P2_1/c", "share_of_atoms": 0.375, "formation_energy_eV_per_atom": -2.34, "structure_is_by_analogy": true}, {"formula": "Mn7O8(PO4)", "space_group": "I4_1/acd", "share_of_atoms": 0.179, "formation_energy_eV_per_atom": -2.173, "structure_is_by_analogy": true}, {"formula": "MnO2", "space_group": "P4_2/mnm", "share_of_atoms": 0.054, "formation_energy_eV_per_atom": -1.836, "structure_is_from": "the Materials Project"}], "energy_above_that_mixture_meV_per_atom": 47}, "notes_on_the_results": {"notes": ["Through its 6 O, Mg shares an edge with 1 P, and corners with 6 Mn and 4 P. Through its 6 O, Mn1 shares edges with 2 Mn, and corners with 2 Mg, 2 Mn (Mn–O–Mn 125°) and 4 P. Through its 6 O, Mn2 shares an edge with 1 P, and corners with 4 Mg, 2 Mn (Mn–O–Mn 125°) and 3 P. Through its 4 O, P1 shares an edge with 1 Mn, and corners with 4 Mg and 2 Mn. Through its 4 O, P2 shares an edge with 1 Mg, and corners with 5 Mn.", "No other structure of this formula was found to lie lower.", "The magnetic order is undecided, since the lowest states are too close to rank with confidence.", "Occupations of the d shells' natural orbitals, out of 1 for each spin, with U = 1.7 eV on Mn: Mn1, majority 1.00, 0.99 × 3, 0.51 and minority 0.22, 0.12, 0.09, 0.05, 0.04; Mn2, majority 0.99 × 3, 0.97, 0.42 and minority 0.24, 0.15, 0.09, 0.07, 0.06.", "The electrons with a U may settle in several states, and this is the lowest that a search found in this cell.", "The band gap is indirect, from a point near k = (0.06, 0.43, 0.03) to the zone-boundary point k = (0, 0, 0.5). Both edges of the gap belong to the majority spin. The least direct gap within one spin lies at the zone-boundary point k = (0, 0, 0.5). Here k is in the reciprocal axes of the conventional cell."]}, "run_times": {"relaxation_and_ground_state": ["The learned potential PET-OMat, first guess at the structure, which DFT may not use (56 atoms): 12 s on 4 vCPUs (Intel Xeon).", "r²SCAN+U single point, 40 runs (spin-polarised): from 11 s (56 atoms, 16 k-points, light settings) to 64 s (56 atoms, 64 k-points) on 16 vCPUs, summing to 16 min.", "r²SCAN+U single point, 2 runs (56 atoms, 8 k-points, spin-polarised, light settings): 28 s each on 4 vCPUs (Intel Xeon).", "r²SCAN+U search for the lowest filling of the orbitals, 2 runs (56 atoms, 4 k-points, spin-polarised, light settings): 47 to 84 s each on 4 vCPUs (Intel Xeon).", "r²SCAN+U relaxation, 5 runs (56 atoms, 18 k-points, spin-polarised): from 37 s (8 steps) to 67 s (7 steps) on 16 vCPUs (AMD EPYC), summing to 4.0 min.", "r²SCAN+U single point with band energies, 2 runs (56 atoms, 64 k-points, spin-polarised): 81 s (bands at 11 k-points) and 97 s (bands at 73 k-points) on 16 vCPUs.", "Together these used 6.4 vCPU-hours."]}}